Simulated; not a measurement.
{"property": "adsorption energy", "adsorbate": "HfCl4", "adsorbate_name": "hafnium tetrachloride", "adsorbate_formula": "Cl4Hf", "surface": "a free monolayer of WS₂", "series": ["Adsorption of compounds of Hf on a free monolayer of WS₂, changing the ligands", "Adsorption of the compounds MCl4 on a free monolayer of WS₂, changing the central atom M", "Adsorption of HfCl4 on layered materials, changing the material"], "definition": "The energy of the slab with one adsorbate, less those of the relaxed clean slab and the free adsorbate, so that a negative one means binding. It has no zero-point, thermal or spin–orbit term.", "method": "Plane-wave PAW DFT, with a dipole correction and Gaussian smearing of 0.01 eV, extrapolated to none. r²SCAN+rVV10 relaxed the slabs at a cutoff of 570 eV with a shifted 2×2 mesh. rev-vdW-DF2, RPBE-D3, HSE06-D3 and ωB97M-V are self-consistent single points on those structures, at 510 eV (570 for ωB97M-V). D3 is the dftd3 library's, with zero damping for RPBE and Becke–Johnson damping for HSE06. The free adsorbate is in a box, at Γ. The DFT code's cutoffs are the middle of a smooth edge, and its single points have its search for lower electronic states. The slab's runs have no spin, and that with the adsorbate was tested for a magnetic state.", "slab": "The sheet has the bulk crystal's lattice, and one atom is held so that it can't drift. Its cell has 32 S and 16 W, and one adsorbate on one side, which is 0.72 per nm².", "search": "The learned potential PET-MAD with D3 and another learned potential proposed poses from 208 starts and 48 further moves. DFT took a few steps in 10 trials, and went on to relax 4. The search was for the whole molecule, and didn't look for its reactions, whose products may lie much lower. Starts were put in contact, so a barrier may lie between the gas and a structure here.", "known_errors": "Against 9 measured energies of hydrocarbons, N₂ and CO on graphite or graphene, r²SCAN+rVV10 passed our check. It missed them by 0.01 eV on average (3% of their mean), and changes between like cases by 0.02 eV (7%). The other methods' errors in the energies were 6% in rev-vdW-DF2 and 6% in RPBE-D3. None of those adsorbates had Cl or Hf, so this case counts as unchecked. In 76 adsorptions of molecules on silicon and, less often, its oxide and nitride, mostly weak ones, the mean differences from our values corrected to CCSD(T) were 8% (0.05 eV) for r²SCAN+rVV10, 10% for rev-vdW-DF2, 12% for ωB97M-V, 15% for RPBE-D3 and 17% for HSE06-D3. In 70 random cases, two searches that were at least as thorough as this one differed by over 0.05 eV in five (by up to 1.2 eV, or about 50%), and in a sixth only one of them found a minimum with the molecule whole. So a lower structure is missed in a few per cent or more. In 25 cases, 1.3 to 2 times the area moved the energy by 0.02 eV on average (1%), and 0.19 at most. In 27 cases on nine crystalline faces, a slab half as thick again moved it by 0.01 eV on average (1%) and 0.08 at most, but on rutile TiO₂(110) the thickness moved it by up to 0.3 eV (12%).", "adsorption_energy_eV": {"r²SCAN+rVV10": -0.44, "rev-vdW-DF2": -0.41, "RPBE-D3": -0.52, "HSE06-D3": -0.79, "ωB97M-V": -0.54}, "agreement": "The 5 functionals agree on the sign. They span 0.38 eV, or 86% of r²SCAN+rVV10's value.", "in_r²SCAN+rVV10": {"geometry": {"about": "A bond here is a distance within 0.4 Å of the sum of two covalent radii, or 0.3 Å with H.", "binding": "No atom of it is within bonding distance of the surface, and it has no ordinary hydrogen bond.", "pair_that_comes_nearest_to_a_bond_ang": {"adsorbate Hf to surface S": 3.92}, "height_of_its_lowest_Cl_over_the_outermost_S_ang": 3.23, "its_most_changed_bonds_free_and_adsorbed_ang": {"Hf–Cl": [[2.3, 2.304], [2.3, 2.304], [2.3, 2.304], [2.3, 2.297]]}, "largest_move_in_the_slab_but_for_H_ang": {"W": 0.01}, "shortest_distance_to_its_periodic_images_ang": 8.88}, "parts_of_the_energy_eV": {"straining_the_slab": 0.0, "straining_the_adsorbate": 0.01, "joining_the_two_in_those_shapes": -0.45}, "rVV10's_term_within_the_whole_eV": -0.34, "bader_charges_e": {"net_on_the_adsorbate's_atoms": -0.01}, "dipole_of_the_free_adsorbate_debye": 0.01, "shift_of_the_vacuum_level_on_adsorption_eV": 0.04, "vibrations": {"about": "Harmonic and unscaled. The slab is fixed. Modes against the surface are rough, and those under 100 cm⁻¹ aren't listed.", "free_per_cm": [398, 396, 396, 383, 103, 103, 103, 103, 103], "adsorbed_per_cm": [397, 391, 391, 381, 112, 112, 104, 102, 102], "change_of_zero_point_energy_on_adsorption_eV": 0.01}, "structure": {"about": "In Å, from the slab's nearest atom, with z along the outward normal.", "cell_ang": [[12.682, 0.0, 0.0], [-6.341, 10.983, 0.0], [0.0, 0.0, 24.0]], "adsorbate": ["Hf -3.17 0.00 3.93", "Cl -3.18 -2.20 3.23", "Cl -3.17 0.00 6.22", "Cl -1.27 1.10 3.23", "Cl -5.08 1.10 3.23"], "nearest_atoms_of_the_slab": ["S 0.00 0.00 0.00", "S -4.77 -2.75 0.00", "S -1.58 -2.75 0.00", "S -6.35 0.00 0.00", "S -1.59 2.75 0.00", "S -4.76 2.75 0.00", "S -3.17 0.00 0.01", "S -3.17 -5.49 0.00", "S 1.58 2.75 0.00", "S -7.93 2.75 0.00"]}}, "orbital_levels_from_the_vacuum_eV": {"about": "A thin slab's edges differ from a thick crystal's, and may be those of either face. An empty level within 1.2 eV of the vacuum is left out.", "r²SCAN+rVV10": {"clean_slab_over_the_whole_zone": {"highest_filled": -5.95, "lowest_empty": -3.98}, "free_adsorbate": {"highest_filled": -8.66, "lowest_empty": -2.77}, "clean_slab_on_the_mesh": {"highest_filled": -6.01, "lowest_empty": -3.9}, "with_the_adsorbate_on_the_mesh": {"highest_filled": -6.03, "lowest_empty": -3.94, "shares_of_those_on_the_adsorbate": [0.01, 0.0]}}, "HSE06": {"clean_slab_over_the_whole_zone": {"highest_filled": -6.12, "lowest_empty": -3.79}, "free_adsorbate": {"highest_filled": -9.29, "lowest_empty": -2.47}, "clean_slab_on_the_mesh": {"highest_filled": -6.19, "lowest_empty": -3.69}, "with_the_adsorbate_on_the_mesh": {"highest_filled": -6.25, "lowest_empty": -3.75, "shares_of_those_on_the_adsorbate": [0.0, 0.0]}}}, "runs_below": "They are those on the slab with its adsorbate, and any that ran out of memory. The references' had like inputs, and are left out with their warnings. The first steps were stopped after six on purpose, which the DFT code can call a failure.", "run_times": ["relaxations with a learned potential, and not DFT (53 atoms): 5 s on one shared H100.", "search for poses with the learned potential PET-MAD-S 1.6.0 and D3 (53 atoms): 363 s on 16 vCPUs (AMD EPYC).", "r²SCAN+rVV10 first steps from several poses in the DFT code, 3 runs (53 atoms): 300 to 576 s each on 8 vCPUs (AMD EPYC).", "r²SCAN+rVV10 relaxation (53 atoms): 67 s on 8 vCPUs (AMD EPYC).", "r²SCAN+rVV10 forces at displaced structures, for vibrations, in the DFT code (53 atoms): 1,559 s on 8 vCPUs (AMD EPYC).", "r²SCAN+rVV10 single point, 2 runs (53 atoms): 323 to 349 s each on 8 vCPUs (AMD EPYC).", "rev-vdW-DF2 and RPBE single points (53 atoms): 65 s on 8 vCPUs (AMD EPYC).", "HSE06 single point (53 atoms): 17 s on one H200.", "ωB97M-V single point (53 atoms): 37 s on one H200."]}